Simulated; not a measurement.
{"formula": "CsNdP4O12", "space_group": "P2_1/c", "property": "band gap", "method": {"name": "HSE06, without phonons or spin–orbit coupling", "program": "our DFT code"}, "notes": ["HSE06's band edges were sought on its k-mesh, at points where the ground state's bands lie at or near their edges, and where its own levels pointed to a narrower gap. So a place that symmetry doesn't fix is usually taken from those bands, and is only rough.", "Real 4f levels can lie within the gap, and absorb light below it.", "Coordinates of k are in the reciprocal axes of the conventional cell.", "The remaining notes are on the crystal's structure and ground state.", "Nd is calculated as trivalent, with its 4f electrons held in the core, so their moment and levels are left out. Its PAW file is pslibrary's, regenerated with an added f projector that was set by agreement with VASP."], "structure": {"cell": {"a": 10.494, "b": 9.077, "c": 13.041, "beta": 124.07}, "sites": [["Cs", "4e", 0.2259, 0.0644, 0.0406], ["Nd", "4e", 0.317, 0.7264, 0.8184], ["P", "4e", 0.0317, 0.0294, 0.2848], ["P", "4e", 0.1992, 0.6029, 0.0254], ["P", "4e", 0.3246, 0.1751, 0.3642], ["P", "4e", 0.3846, 0.0945, 0.741], ["O", "4e", 0.0443, 0.5401, 0.9038], ["O", "4e", 0.0754, 0.5809, 0.7246], ["O", "4e", 0.123, 0.5975, 0.2943], ["O", "4e", 0.1609, 0.7055, 0.0936], ["O", "4e", 0.1596, 0.1579, 0.3451], ["O", "4e", 0.2649, 0.0505, 0.5993], ["O", "4e", 0.2767, 0.2063, 0.756], ["O", "4e", 0.3002, 0.6577, 0.9873], ["O", "4e", 0.3693, 0.0364, 0.3315], ["O", "4e", 0.4224, 0.5356, 0.3227], ["O", "4e", 0.4275, 0.2453, 0.4872], ["O", "4e", 0.4868, 0.6794, 0.7473]], "relaxed_in": "r²SCAN", "starting_structure": "a measured one from the Crystallography Open Database"}, "values": {"band_gap_eV": 7.54, "gap_type": "indirect, but nearly direct", "valence_top_at": "near k = (0.13, 0.06, 0.38)", "conduction_bottom_at": "Γ", "least_direct_gap_eV": 7.55, "least_direct_gap_at": "Γ"}, "ground_state": {"method": "r²SCAN", "program": "our DFT code", "energy_above_hull_meV_per_atom": 0, "band_gap_eV": 6.4, "magnetic_order_without_4f_moments": "none"}, "notes_on_the_results": {"notes": ["At their nearest, the two edges' k-points lie 0.29 Å⁻¹ apart."], "on_the_method": {"known_error": "In our tests on 19 crystals other than halides to which it gave over 6 eV, HSE06 missed the measured gap, mostly an edge of absorption, by 0.65 eV on average, and was usually too narrow."}}, "run_times": {"this_property": ["Our DFT code, HSE06 single point with band energies (72 atoms, 6 k-points, bands at 7 k-points): 9.0 min on 32 vCPUs (Intel Xeon)."]}}